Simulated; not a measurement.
{"reaction": "ZrH(NMe2)3 → ZrH(NMe2)2 + NMe2", "what": "Loss of NMe2 from tris(dimethylamido)hydridozirconium as a radical, in the gas", "ligands": {"NMe2": "dimethylamido"}, "about": "Each species is calculated as one uncharged molecule in vacuum, in its lowest form found, whatever its form in a real solid, liquid or vapour. Molecules are chosen to fill series, and some have never been made.", "series": ["Loss of NMe2 from MH(NMe2)3 as a radical, in the gas", "Loss of X from ZrHX3 as a radical, in the gas", "Loss of NMe2 from Zr(NMe2)3Z as a radical, in the gas"], "method": {"program": "The DFT code, in Gaussian basis sets, with all electrons and scalar relativity (X2C).", "structures": "Shapes, conformers and spins were searched with the learned potential OrbMol-v2. The lowest few of each spin were then relaxed in PBE0-D3(BJ), which also gave the harmonic vibrations. That used x2c-TZVPPall on C and H, and the energies' basis on other atoms.", "energies": "Single points on those structures, each with a search for lower electronic states, in x2c-TZVPPall (quadruple zeta from K on) with added diffuse functions, and with no counterpoise correction. Open shells are unrestricted, and so is a singlet where that lowers it. Each species has the spin that is lowest in ωB97M-V, which is the main method. ωB97M(2) is a double hybrid. Its second-order term can fail badly for a partly filled d shell, above all in the first row.", "CCSD(T)": "On restricted Hartree–Fock orbitals, in x2c-TZVPPall, plus MP2's change on going to x2c-QZVPPall with added diffuse functions. Hf to Hg instead have cc-pwCVTZ-PP and cc-pwCVQZ-PP, with core potentials. The valence is correlated, with any shells just under it, and the rest is frozen. It isn't extrapolated to a complete basis.", "thermal_terms": "An ideal gas at 1 bar, of rigid rotors with PBE0-D3(BJ)'s unscaled harmonic vibrations. The entropy of modes under about 100 cm⁻¹ is damped by Grimme's formula. Only one conformer counts, so entropies and free energies of floppy molecules are rough. All the methods share these terms, and the spin–orbit shift.", "charges_and_bond_orders": "Intrinsic charges and spin populations come from the DFT code's own form of intrinsic atomic orbitals, and bond orders are Wiberg–Mayer indices in similar orbitals.", "spin_orbit_coupling": "Its shift is that of self-consistent two-component PBE0, in a triple-zeta basis with spin–orbit core potentials on heavy atoms. A light degenerate radical has its first-order lowering instead, and a free F, Cl or Br atom has its hydride's shift plus that lowering (an atom's from the DFT code's built-in PBE atom)."}, "check_against_measurements": "This reaction counts as unchecked, as the check had too few cases like it. On 30 measured transition metals' bond enthalpies (nearly all to F, Cl or methyl, and none of them to Zr or Hf), ωB97M-V is off by a mean of 18 kJ/mol (4.8%), and passes the marks that were set beforehand.", "check_of_the_search": "Of 139 random reactions that were searched again, with 2.5 times the effort and other random starts, 0 of 263 species and 2 of 32 saddles came out over 4 kJ/mol lower. The largest fall in a barrier was 41 kJ/mol (13%). The reaction enthalpies moved by a mean of 0.1 kJ/mol (0.04%). That leaves out 1 whose repeat hadn't ended.", "products_less_reactants": {"enthalpy_at_298_K_kJ_per_mol": {"ωB97M-V": 384.3, "PBE0-D3(BJ)": 366.6, "r²SCAN-D4": 357.0, "ωB97M(2)": 390.7, "CCSD(T)": 392.1}, "agreement": "The 5 values agree on its sign. They span 35 kJ/mol, or 9% of ωB97M-V's.", "its_parts_kJ_per_mol": {"ωB97M-V electronic energy": 394.8, "spin–orbit shift": -0.1, "PBE0-D3(BJ) zero-point energy": -12.6, "heating to 298 K": 2.1}, "PBE0-D3(BJ)_entropy_at_298_K_J_per_mol_K": 194, "ωB97M-V_Gibbs_energy_at_1_bar_kJ_per_mol": {"298 K": 326, "500 K": 286, "700 K": 247}, "D3(BJ)_dispersion's_part_of_PBE0's_value_kJ_per_mol": 18.3}, "the_broken_bond_in_PBE0-D3(BJ)": {"ligand": "NMe2", "distances_Å": {"Zr–N": 2.029}, "bond_order": 1.02, "relaxed_force_constant_N_per_m": 294, "ligand's_intrinsic_charge_e": -0.29, "ligand's_Bader_charge_e": -0.56, "electronic_energy_to_part_the_unrelaxed_fragments_kJ_per_mol": 407, "their_relaxation_afterwards_kJ_per_mol": {"the rest": -29, "the ligand": -2}}, "ceilings_on_the_rate": {"method": "A rough ceiling, as no path was searched: the equilibrium constant, times the rate at which the two products would rejoin if every collision of hard spheres 5 Å across did so, and at most kT/h. A barrier to rejoining, a change of spin or the need to line up makes the real rate lower, perhaps by powers of ten. It's the forward rate alone, in the high-pressure limit, so a small molecule at a reactor's pressure can be far slower, and a surface far faster. The rates aren't checked against measurements, and an error of 10 kJ/mol changes one 8-fold at 300 °C. The methods share their entropies, whose error can be tenfold too, and isn't in the spread.", "200 °C": {"log10_of_the_rate_per_s": {"ωB97M-V": -22.4, "PBE0-D3(BJ)": -20.4, "r²SCAN-D4": -19.4, "ωB97M(2)": -23.1, "CCSD(T)": -23.3}, "spread_across_methods_in_powers_of_ten": 3.9, "in_ωB97M-V": {"set_by": "the products' parting", "ΔH_kJ_per_mol": 383, "log10_of_the_prefactor_of_exp(−ΔH/RT)_per_s": 19.8}}, "300 °C": {"log10_of_the_rate_per_s": {"ωB97M-V": -15.0, "PBE0-D3(BJ)": -13.4, "r²SCAN-D4": -12.6, "ωB97M(2)": -15.6, "CCSD(T)": -15.7}, "spread_across_methods_in_powers_of_ten": 3.2, "in_ωB97M-V": {"set_by": "the products' parting", "ΔH_kJ_per_mol": 382, "log10_of_the_prefactor_of_exp(−ΔH/RT)_per_s": 19.7}}, "400 °C": {"log10_of_the_rate_per_s": {"ωB97M-V": -9.9, "PBE0-D3(BJ)": -8.5, "r²SCAN-D4": -7.8, "ωB97M(2)": -10.4, "CCSD(T)": -10.5}, "spread_across_methods_in_powers_of_ten": 2.7, "in_ωB97M-V": {"set_by": "the products' parting", "ΔH_kJ_per_mol": 380, "log10_of_the_prefactor_of_exp(−ΔH/RT)_per_s": 19.6}}}, "species": [{"species": "ZrH(NMe2)3", "name": "tris(dimethylamido)hydridozirconium", "formula": "C6H19N3Zr", "spin": "singlet", "starts_relaxed": {"by the learned potential": 32, "by DFT, until clearly higher": 1}, "in_PBE0-D3(BJ)": {"bonds_to_the_centre": [{"ligand": "H", "count": 1, "distances_Å": {"Zr–H": 1.895}, "bond_order": 0.79, "relaxed_force_constant_N_per_m": 138, "ligand's_intrinsic_charge_e": -0.39}, {"ligand": "NMe2", "count": 3, "distances_Å": {"Zr–N": 2.027}, "bond_order": 1.02, "relaxed_force_constant_N_per_m": 295, "ligand's_intrinsic_charge_e": -0.29}], "angles_degrees": {"H–Zr–N": [106], "N–Zr–N": [112]}, "centre's_charge_e": {"intrinsic": 1.26, "Bader": 2.29}, "dipole_moment_D": 2.25, "highest_filled_level_eV": -6.14, "orbital_gap_eV": 5.85, "zero_point_energy_kJ_per_mol": 655.4, "entropy_at_298_K_J_per_mol_K": 526, "strongest_harmonic_infrared_bands_[cm⁻¹,km/mol]": [[569, 270], [977, 373], [1570, 390], [2975, 400], [3013, 220]], "atoms_Å": "Zr 0.000 0.000 0.000; H -0.863 1.528 0.715; C 2.307 0.730 -2.099; N 0.935 0.617 -1.690; C 0.005 1.064 -2.700; H 2.513 0.130 -2.997; H 2.577 1.770 -2.335; H 2.974 0.381 -1.309; H 0.076 0.467 -3.621; H -1.031 0.986 -2.342; H 0.164 2.116 -2.969; C 1.421 -1.821 2.222; N 1.306 -0.637 1.416; C 2.342 0.332 1.683; H 1.364 -1.590 3.295; H 2.378 -2.335 2.051; H 0.622 -2.526 1.987; H 2.207 1.232 1.068; H 3.345 -0.063 1.465; H 2.333 0.666 2.729; C -1.991 -1.968 -1.564; N -1.457 -1.359 -0.378; C -2.120 -1.797 0.829; H -3.058 -1.741 -1.695; H -1.894 -3.063 -1.536; H -1.461 -1.614 -2.451; H -1.702 -1.291 1.711; H -3.193 -1.565 0.816; H -2.011 -2.878 0.992"}}, {"species": "ZrH(NMe2)2", "name": "bis(dimethylamido)hydridozirconium", "formula": "C4H13N2Zr", "spin": "doublet", "⟨S²⟩_in_ωB97M-V": 0.752, "starts_relaxed": {"by the learned potential": 32, "by DFT, until clearly higher": 1}, "in_PBE0-D3(BJ)": {"bonds_to_the_centre": [{"ligand": "H", "count": 1, "distances_Å": {"Zr–H": 1.894}, "bond_order": 0.84, "relaxed_force_constant_N_per_m": 141, "ligand's_intrinsic_charge_e": -0.37}, {"ligand": "NMe2", "count": 2, "distances_Å": {"Zr–N": 2.012}, "bond_order": 1.08, "relaxed_force_constant_N_per_m": 306, "ligand's_intrinsic_charge_e": -0.27}], "angles_degrees": {"H–Zr–N": [119], "N–Zr–N": [122]}, "centre's_charge_e": {"intrinsic": 0.92, "Bader": 1.76}, "centre's_intrinsic_spin_population": 1.07, "dipole_moment_D": 2.11, "highest_filled_level_eV": -4.21, "orbital_gap_eV": 3.21, "zero_point_energy_kJ_per_mol": 440.1, "entropy_at_298_K_J_per_mol_K": 440, "strongest_harmonic_infrared_bands_[cm⁻¹,km/mol]": [[626, 168], [976, 254], [1558, 414], [2980, 214], [3026, 237]], "atoms_Å": "Zr 0.000 0.000 0.000; H -1.226 -0.618 1.304; C 0.273 2.545 1.354; N 0.764 1.852 0.188; C 1.690 2.620 -0.596; H 1.083 2.811 2.046; H -0.266 3.465 1.091; H -0.431 1.911 1.915; H 2.029 2.048 -1.463; H 1.234 3.548 -0.969; H 2.579 2.900 -0.015; C -0.176 -2.497 -1.454; N 0.491 -1.220 -1.524; C 1.361 -1.081 -2.657; H -0.826 -2.547 -0.568; H -0.814 -2.676 -2.329; H 0.536 -3.329 -1.375; H 0.814 -1.186 -3.604; H 1.838 -0.097 -2.660; H 2.160 -1.835 -2.651"}}, {"species": "NMe2", "name": "dimethylaminyl radical", "formula": "C2H6N", "smiles": "C[N]C", "spin": "doublet", "⟨S²⟩_in_ωB97M-V": 0.754}], "run_times": ["search over shapes, conformers and spins, with the learned potential OrbMol-v2, 3 runs (9 to 29 atoms): 11 to 191 s each on 4 vCPUs (AMD EPYC).", "PBE0-D3(BJ) relaxations and vibrations, in the DFT code (29 atoms): 137 s on 16 vCPUs (AMD EPYC).", "single points in four functionals, with PBE0's charges and bond orders, in the DFT code (29 atoms): 167 s on 16 vCPUs (AMD EPYC).", "PBE0-D3(BJ) relaxations and vibrations, in the DFT code (20 atoms): 392 s on 8 vCPUs (AMD EPYC).", "single points in four functionals, with PBE0's charges and bond orders, in the DFT code (20 atoms): 384 s on 8 vCPUs (AMD EPYC).", "PBE0-D3(BJ) relaxations and vibrations, in the DFT code (9 atoms): 16 s on 4 vCPUs (AMD EPYC).", "single points in four functionals, with PBE0's charges and bond orders, in the DFT code (9 atoms): 31 s on 4 vCPUs (AMD EPYC).", "PBE0 single points without and with spin–orbit coupling, in the DFT code, 2 runs (20 to 29 atoms): 17 to 103 s each on 8 vCPUs (AMD EPYC).", "CCSD(T) in a triple-zeta basis, and MP2 in a quadruple-zeta one, in the DFT code (29 atoms): 46 s on one H200.", "CCSD(T) in a triple-zeta basis, and MP2 in a quadruple-zeta one, in the DFT code, in which at least one calculation stopped for want of memory (20 atoms): 416 s on 16 vCPUs (AMD EPYC).", "CCSD(T) in a triple-zeta basis, and MP2 in a quadruple-zeta one, in the DFT code (20 atoms): 1,796 s on 32 vCPUs (AMD EPYC).", "PBE0 single points without and with spin–orbit coupling, in the DFT code (9 atoms): 23 s on 4 vCPUs (AMD EPYC).", "CCSD(T) in a triple-zeta basis, and MP2 in a quadruple-zeta one, in the DFT code (9 atoms): 28 s on 8 vCPUs (AMD EPYC).", "PBE0-D3(BJ) single points of the two unrelaxed fragments, in the DFT code (20 atoms): 17 s on 8 vCPUs (AMD EPYC)."]}